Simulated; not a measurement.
{"formula": "K2LiLuCl6", "space_group": "Fm-3m", "property": "electric field gradients and quadrupole couplings", "method": {"name": "r²SCAN+rVV10", "program": "dft", "known_error": "In our tests on 74 crystals, 83 quadrupole couplings of various elements lay typically 10% from the measured ones, and within 25% four times in five, though small ones can be far off."}, "notes": ["The gradients are for atoms at rest. Vzz is the tensor's principal value of largest size. A coupling is the size of eQVzz/h, for the isotope's tabulated quadrupole moment Q (Stone, IAEA, INDC(NDS)-0833, 2021).", "Spin–orbit coupling is left out, which can move the gradients at and beside Lu. In our tests it moved some heavy elements' by next to nothing, and Bi's in Bi₂Se₃ by over half.", "The remaining notes are on the crystal's structure and ground state.", "The gap of a halide in r²SCAN+rVV10 is typically 25 to 35% too narrow, by our tests."], "values": {"sites": {"K": {"Vzz_1e21_V_per_m2": 0.0}, "Li": {"Vzz_1e21_V_per_m2": 0.0}, "Lu": {"Vzz_1e21_V_per_m2": 0.0}, "Cl": {"Vzz_1e21_V_per_m2": 3.96, "asymmetry": 0.0, "Vzz_axis": "along ⟨100⟩ (along its bonds to Li and Lu)", "isotope": "35Cl", "quadrupole_coupling_size_MHz": 7.83, "highest_NQR_line_MHz": 3.92}}}, "structure": {"cell": {"a": 10.083}, "sites": [["K", "8c", 0.25, 0.25, 0.25], ["Li", "4a", 0, 0, 0], ["Lu", "4b", 0.5, 0.5, 0.5], ["Cl", "24e", 0.2471, 0, 0]], "relaxed_in": "r²SCAN+rVV10", "starting_structure": "a calculated one from the Materials Project"}, "ground_state": {"method": "r²SCAN+rVV10", "program": "dft", "energy_above_hull_meV_per_atom": 22, "magnetic_order": "none"}, "notes_on_the_results": {"notes": ["Among the atoms of Cl, Vzz lies along 3 different directions.", "By Löwdin's projections, Cl's p orbital along the axis of Vzz holds 1.81 electrons, and the two across it 1.89 each on average. These counts move charge from anions to cations, so they compare only between sites with like neighbours, and to about 0.03 electron. In our tests an imbalance of under 0.2 electron followed the gradient poorly."]}, "run_times": {"this_property": ["r²SCAN+rVV10 single point with electric field gradients (10 atoms, 6×6×6 k-mesh): 14 s on 4 vCPUs (Intel Xeon).", "r²SCAN+rVV10 single point (10 atoms, 6×6×6 k-mesh): 26 s on 4 vCPUs (Intel Xeon).", "Together these used 2.7 vCPU-minutes."]}}